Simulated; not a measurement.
{"formula": "PdCu4Au", "space_group": "P2_1/m", "property": "optical response and colour of a metal", "method": {"name": "r²SCAN", "program": "dft", "known_error": "In our tests on 21 metals, its reflectance near 633 nm missed the measured one by 4 percentage points in the median, but by 19 to 28 in copper, TiN and AuAl₂, and in an earlier test by 38 in VN."}, "notes": ["The spectrum is that of independent particles, without local fields or spin–orbit coupling. The free electrons' damping isn't calculated, but taken as 0.1 eV. The transitions between bands are smeared by 0.1 eV, and their lifetimes, which would smooth peaks and dips, are left out.", "A reflectance is a flat surface's at normal incidence, and the colour is that of its mirror reflection in daylight. They and ε are means over polarisations. The film is free-standing and has that mean ε, and the sunlight is AM1.5G. The sphere is far smaller than the wavelength, and a value for a range is a mean over photon energy.", "r²SCAN puts the filled d bands of Cu too high, so any transitions from them begin too low, in a true metal by some tenths of an eV.", "The lowest plasmon is taken as the first energy at which ε₁ rises through zero with an ε₂ under 2, or under 5 if that zero is sharp."], "caution": "The crystal's structure or ground state is in some doubt; see the notes after the results.", "values": {"unscreened_plasma_energy_of_free_electrons_eV": 6.65, "least_unscreened_plasma_energy_over_polarisations_eV": 6.3, "polarisation_of_plasmon_and_onset": "in the direction in which the crystal conducts best", "lowest_plasmon_eV": null, "interband_onset_eV": null, "reflectance_percent": {"450 nm": 58, "550 nm": 64, "633 nm": 68, "650 nm": 69}, "permittivity_at_633_nm": {"ε1": -11, "ε2": 13}, "interband_ε2": {"0.5 eV": 46, "0.75 eV": 39, "1 eV": 31, "1.25 eV": 20, "1.5 eV": 15, "2 eV": 12, "3 eV": 7.8, "5 eV": 5.2}, "plasmonic_quality_−ε1/ε2_at_633_nm": 0.88, "colour_CIELAB": {"L*": 84, "a*": 1, "b*": 6, "C*": 6}, "sunlight_absorbed_by_an_opaque_piece_percent": 27, "daylight_through_a_10_nm_film_percent": 32, "width_of_hyperbolic_range_eV": 0.0, "absorption_of_a_small_sphere_in_water_um2_per_um3": {"400 to 700 nm": 24, "700 to 1350 nm": 3.5}, "mean_interband_ε2_from_800_to_2500_nm": 29}, "structure": {"cell": {"a": 5.165, "b": 4.151, "c": 7.707, "beta": 108.17}, "sites": [["Pd", "2e", 0.1139, 0.25, 0.418], ["Cu", "2e", 0.0854, 0.25, 0.0776], ["Cu", "2e", 0.1434, 0.25, 0.7691], ["Cu", "2e", 0.5958, 0.25, 0.0929], ["Cu", "2e", 0.619, 0.25, 0.4175], ["Au", "2e", 0.6369, 0.25, 0.7604]], "relaxed_in": "r²SCAN", "starting_structure": "a calculated one from the Alexandria database"}, "ground_state": {"method": "r²SCAN", "program": "dft", "energy_above_hull_meV_per_atom": 38, "magnetic_order": "none"}, "notes_on_the_results": {"notes": ["The free electrons' plasma energy is 6.65 eV (7.0 at 7° from a, 6.6 along b and 6.3 nearly perpendicular to the ab plane). The plasmon is given for light polarised in the direction in which the crystal conducts best. That polarisation's ε₁ first rises through zero at 6.59 eV, but with an ε₂ of 3.5 that is too damped to count as a plasmon. With such a loss a zero counts only if its width is under a fifth of its energy, and this one's width is more than that energy. That polarisation has no plasmon up to 24 eV.", "For light polarised in the direction in which the crystal conducts best, the ε₂ of the transitions between bands is already over 1 at 0.3 eV, the lowest energy that is looked at, so no onset is given.", "The absorption of a small sphere of it in water has no strong, clear peak between 0.5 and 5 eV, but rises to 83 μm² per μm³ by 5 eV. The sphere's plasmon needs ε₁ near −3.5 and a small ε₂.", "From 6.52 eV to 6.87 eV, ε₁ is negative for one polarisation and positive for another. But to count as hyperbolic it has to be larger in size than ε₂ in both, and no such range is 0.05 eV wide. Within that stretch it comes nearest at 6.70 eV, where ε is −0.07 + 3.4i nearly perpendicular to the ab plane and 0.07 + 3.4i at 6° from a.", "The remaining notes are on the crystal's structure and ground state.", "Started from a learned potential's guess instead, DFT relaxes the crystal into another form, with space group P2_1/m and 13.12 Å³ per atom, which is 9 meV per atom lower, and which the energy above the hull doesn't count."]}, "run_times": {"this_property": ["r²SCAN single point with independent-particle optics (12 atoms, 378 k-points, 189-point k-mesh for the optics, 176 bands, k·p interpolation between the k-points): 64 s on 16 vCPUs (AMD EPYC)."]}}